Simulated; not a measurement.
{"formula": "Ga27As26N", "space_group": "P1", "property": "electric field gradients and quadrupole couplings", "method": {"name": "r²SCAN", "program": "dft", "known_error": "In our tests on 74 crystals, 83 quadrupole couplings of various elements lay typically 10% from the measured ones, and within 25% four times in five, though small ones can be far off."}, "notes": ["The gradients are for atoms at rest. Vzz is the tensor's principal value of largest size. A coupling is the size of eQVzz/h, for the isotope's tabulated quadrupole moment Q (Stone, IAEA, INDC(NDS)-0833, 2021). A site's number counts its element's sites in the structure's order."], "caution": "Some of these results are doubtful; see the notes after them.", "values": {"sites": {"Ga1": {"Vzz_1e21_V_per_m2": 0.38, "asymmetry": 0.46, "isotope": "69Ga", "quadrupole_coupling_size_MHz": 1.56, "highest_NQR_line_MHz": 0.809}, "Ga2": {"Vzz_1e21_V_per_m2": -1.47, "asymmetry": 0.25, "isotope": "69Ga", "quadrupole_coupling_size_MHz": 6.09, "highest_NQR_line_MHz": 3.08}, "Ga3": {"Vzz_1e21_V_per_m2": 0.63, "asymmetry": 0.24, "isotope": "69Ga", "quadrupole_coupling_size_MHz": 2.59, "highest_NQR_line_MHz": 1.31}, "Ga4": {"Vzz_1e21_V_per_m2": 0.65, "asymmetry": 0.32, "isotope": "69Ga", "quadrupole_coupling_size_MHz": 2.68, "highest_NQR_line_MHz": 1.36}, "Ga5": {"Vzz_1e21_V_per_m2": -0.37, "asymmetry": 0.54, "isotope": "69Ga", "quadrupole_coupling_size_MHz": 1.52, "highest_NQR_line_MHz": 0.793}, "Ga6": {"Vzz_1e21_V_per_m2": 0.75, "asymmetry": 0.31, "isotope": "69Ga", "quadrupole_coupling_size_MHz": 3.1, "highest_NQR_line_MHz": 1.57}, "Ga7": {"Vzz_1e21_V_per_m2": 0.74, "asymmetry": 0.18, "isotope": "69Ga", "quadrupole_coupling_size_MHz": 3.05, "highest_NQR_line_MHz": 1.54}, "Ga8": {"Vzz_1e21_V_per_m2": -0.48, "asymmetry": 0.64, "isotope": "69Ga", "quadrupole_coupling_size_MHz": 1.97, "highest_NQR_line_MHz": 1.05}, "Ga9": {"Vzz_1e21_V_per_m2": 0.25, "asymmetry": 0.61, "isotope": "69Ga", "quadrupole_coupling_size_MHz": 1.03, "highest_NQR_line_MHz": 0.546}, "Ga10": {"Vzz_1e21_V_per_m2": -0.97, "asymmetry": 0.64, "isotope": "69Ga", "quadrupole_coupling_size_MHz": 4.03, "highest_NQR_line_MHz": 2.15}, "Ga11": {"Vzz_1e21_V_per_m2": 0.33, "asymmetry": 1.0, "isotope": "69Ga", "quadrupole_coupling_size_MHz": 1.37, "highest_NQR_line_MHz": 0.791}, "Ga12": {"Vzz_1e21_V_per_m2": -1.15, "asymmetry": 0.29, "isotope": "69Ga", "quadrupole_coupling_size_MHz": 4.75, "highest_NQR_line_MHz": 2.41}, "Ga13": {"Vzz_1e21_V_per_m2": 1.23, "asymmetry": 0.78, "isotope": "69Ga", "quadrupole_coupling_size_MHz": 5.09, "highest_NQR_line_MHz": 2.79}, "Ga14": {"Vzz_1e21_V_per_m2": -1.17, "asymmetry": 0.48, "isotope": "69Ga", "quadrupole_coupling_size_MHz": 4.82, "highest_NQR_line_MHz": 2.5}, "Ga15": {"Vzz_1e21_V_per_m2": -1.26, "asymmetry": 0.45, "isotope": "69Ga", "quadrupole_coupling_size_MHz": 5.2, "highest_NQR_line_MHz": 2.68}, "Ga16": {"Vzz_1e21_V_per_m2": -2.11, "asymmetry": 0.49, "isotope": "69Ga", "quadrupole_coupling_size_MHz": 8.7, "highest_NQR_line_MHz": 4.52}, "Ga17": {"Vzz_1e21_V_per_m2": -2.08, "asymmetry": 0.46, "isotope": "69Ga", "quadrupole_coupling_size_MHz": 8.62, "highest_NQR_line_MHz": 4.46}, "Ga18": {"Vzz_1e21_V_per_m2": -1.14, "asymmetry": 0.33, "isotope": "69Ga", "quadrupole_coupling_size_MHz": 4.71, "highest_NQR_line_MHz": 2.4}, "Ga19": {"Vzz_1e21_V_per_m2": -0.75, "asymmetry": 0.83, "isotope": "69Ga", "quadrupole_coupling_size_MHz": 3.09, "highest_NQR_line_MHz": 1.71}, "Ga20": {"Vzz_1e21_V_per_m2": -1.33, "asymmetry": 0.36, "isotope": "69Ga", "quadrupole_coupling_size_MHz": 5.51, "highest_NQR_line_MHz": 2.81}, "Ga21": {"Vzz_1e21_V_per_m2": -0.69, "asymmetry": 0.86, "isotope": "69Ga", "quadrupole_coupling_size_MHz": 2.86, "highest_NQR_line_MHz": 1.6}, "Ga22": {"Vzz_1e21_V_per_m2": -0.34, "asymmetry": 0.8, "isotope": "69Ga", "quadrupole_coupling_size_MHz": 1.41, "highest_NQR_line_MHz": 0.774}, "Ga23": {"Vzz_1e21_V_per_m2": -1.03, "asymmetry": 0.48, "isotope": "69Ga", "quadrupole_coupling_size_MHz": 4.25, "highest_NQR_line_MHz": 2.2}, "Ga24": {"Vzz_1e21_V_per_m2": -1.21, "asymmetry": 0.36, "isotope": "69Ga", "quadrupole_coupling_size_MHz": 5.02, "highest_NQR_line_MHz": 2.56}, "Ga25": {"Vzz_1e21_V_per_m2": -0.25, "asymmetry": 0.97, "isotope": "69Ga", "quadrupole_coupling_size_MHz": 1.04, "highest_NQR_line_MHz": 0.595}, "Ga26": {"Vzz_1e21_V_per_m2": 0.82, "asymmetry": 0.79, "isotope": "69Ga", "quadrupole_coupling_size_MHz": 3.4, "highest_NQR_line_MHz": 1.87}, "Ga27": {"Vzz_1e21_V_per_m2": -0.8, "asymmetry": 0.77, "isotope": "69Ga", "quadrupole_coupling_size_MHz": 3.32, "highest_NQR_line_MHz": 1.82}, "As1": {"Vzz_1e21_V_per_m2": 1.21, "asymmetry": 0.27, "Vzz_axis": "at 84° to its shortest bond (to Ga)", "isotope": "75As", "quadrupole_coupling_size_MHz": 9.13, "highest_NQR_line_MHz": 4.62}, "As2": {"Vzz_1e21_V_per_m2": -0.65, "asymmetry": 0.55, "Vzz_axis": "at 36° to its shortest bond (to Ga)", "isotope": "75As", "quadrupole_coupling_size_MHz": 4.89, "highest_NQR_line_MHz": 2.57}, "As3": {"Vzz_1e21_V_per_m2": 3.64, "asymmetry": 0.09, "Vzz_axis": "at 85° to its shortest bond (to Ga)", "isotope": "75As", "quadrupole_coupling_size_MHz": 27.4, "highest_NQR_line_MHz": 13.7}, "As4": {"Vzz_1e21_V_per_m2": 0.59, "asymmetry": 0.38, "Vzz_axis": "at 55° to its shortest bond (to Ga)", "isotope": "75As", "quadrupole_coupling_size_MHz": 4.41, "highest_NQR_line_MHz": 2.26}, "As5": {"Vzz_1e21_V_per_m2": -0.64, "asymmetry": 0.56, "Vzz_axis": "at 29° to its shortest bond (to Ga)", "isotope": "75As", "quadrupole_coupling_size_MHz": 4.8, "highest_NQR_line_MHz": 2.52}, "As6": {"Vzz_1e21_V_per_m2": 4.52, "asymmetry": 0.62, "Vzz_axis": "along a", "isotope": "75As", "quadrupole_coupling_size_MHz": 34.0, "highest_NQR_line_MHz": 18.0}, "As7": {"Vzz_1e21_V_per_m2": 4.54, "asymmetry": 0.59, "Vzz_axis": "along a", "isotope": "75As", "quadrupole_coupling_size_MHz": 34.1, "highest_NQR_line_MHz": 18.0}, "As8": {"Vzz_1e21_V_per_m2": -0.57, "asymmetry": 0.71, "Vzz_axis": "at 46° to its shortest bond (to Ga)", "isotope": "75As", "quadrupole_coupling_size_MHz": 4.29, "highest_NQR_line_MHz": 2.32}, "As9": {"Vzz_1e21_V_per_m2": -0.51, "asymmetry": 0.63, "Vzz_axis": "at 57° to its shortest bond (to Ga)", "isotope": "75As", "quadrupole_coupling_size_MHz": 3.83, "highest_NQR_line_MHz": 2.04}, "As10": {"Vzz_1e21_V_per_m2": 3.57, "asymmetry": 0.2, "Vzz_axis": "at 89° to its shortest bond (to Ga)", "isotope": "75As", "quadrupole_coupling_size_MHz": 26.9, "highest_NQR_line_MHz": 13.5}, "As11": {"Vzz_1e21_V_per_m2": -0.52, "asymmetry": 0.58, "Vzz_axis": "at 16° to its shortest bond (to Ga)", "isotope": "75As", "quadrupole_coupling_size_MHz": 3.94, "highest_NQR_line_MHz": 2.08}, "As12": {"Vzz_1e21_V_per_m2": 1.14, "asymmetry": 0.2, "Vzz_axis": "at 84° to its shortest bond (to Ga)", "isotope": "75As", "quadrupole_coupling_size_MHz": 8.55, "highest_NQR_line_MHz": 4.3}, "As13": {"Vzz_1e21_V_per_m2": 2.02, "asymmetry": 0.24, "Vzz_axis": "at 75° to its shortest bond (to Ga)", "isotope": "75As", "quadrupole_coupling_size_MHz": 15.2, "highest_NQR_line_MHz": 7.67}, "As14": {"Vzz_1e21_V_per_m2": 1.11, "asymmetry": 0.81, "Vzz_axis": "along b (towards a neighbouring Ga)", "isotope": "75As", "quadrupole_coupling_size_MHz": 8.31, "highest_NQR_line_MHz": 4.58}, "As15": {"Vzz_1e21_V_per_m2": 0.81, "asymmetry": 0.46, "Vzz_axis": "at 65° to its shortest bond (to Ga)", "isotope": "75As", "quadrupole_coupling_size_MHz": 6.06, "highest_NQR_line_MHz": 3.13}, "As16": {"Vzz_1e21_V_per_m2": 3.21, "asymmetry": 0.22, "Vzz_axis": "at 87° to its shortest bond (to Ga)", "isotope": "75As", "quadrupole_coupling_size_MHz": 24.1, "highest_NQR_line_MHz": 12.2}, "As17": {"Vzz_1e21_V_per_m2": 3.29, "asymmetry": 0.31, "Vzz_axis": "at 84° to its shortest bond (to Ga)", "isotope": "75As", "quadrupole_coupling_size_MHz": 24.8, "highest_NQR_line_MHz": 12.6}, "As18": {"Vzz_1e21_V_per_m2": 1.78, "asymmetry": 0.24, "Vzz_axis": "along c", "isotope": "75As", "quadrupole_coupling_size_MHz": 13.4, "highest_NQR_line_MHz": 6.77}, "As19": {"Vzz_1e21_V_per_m2": 3.32, "asymmetry": 0.79, "Vzz_axis": "at 83° to its shortest bond (to Ga)", "isotope": "75As", "quadrupole_coupling_size_MHz": 25.0, "highest_NQR_line_MHz": 13.7}, "As20": {"Vzz_1e21_V_per_m2": 3.13, "asymmetry": 0.78, "Vzz_axis": "at 87° to its shortest bond (to Ga)", "isotope": "75As", "quadrupole_coupling_size_MHz": 23.5, "highest_NQR_line_MHz": 12.9}, "As21": {"Vzz_1e21_V_per_m2": 1.51, "asymmetry": 0.16, "Vzz_axis": "at 84° to its shortest bond (to Ga)", "isotope": "75As", "quadrupole_coupling_size_MHz": 11.4, "highest_NQR_line_MHz": 5.71}, "As22": {"Vzz_1e21_V_per_m2": 3.18, "asymmetry": 0.12, "Vzz_axis": "at 84° to its shortest bond (to Ga)", "isotope": "75As", "quadrupole_coupling_size_MHz": 23.9, "highest_NQR_line_MHz": 12.0}, "As23": {"Vzz_1e21_V_per_m2": 3.4, "asymmetry": 0.18, "Vzz_axis": "at 85° to its shortest bond (to Ga)", "isotope": "75As", "quadrupole_coupling_size_MHz": 25.5, "highest_NQR_line_MHz": 12.8}, "As24": {"Vzz_1e21_V_per_m2": 0.67, "asymmetry": 0.46, "Vzz_axis": "towards a neighbouring Ga", "isotope": "75As", "quadrupole_coupling_size_MHz": 5.03, "highest_NQR_line_MHz": 2.6}, "As25": {"Vzz_1e21_V_per_m2": 1.18, "asymmetry": 0.51, "Vzz_axis": "at 84° to its shortest bond (to Ga)", "isotope": "75As", "quadrupole_coupling_size_MHz": 8.87, "highest_NQR_line_MHz": 4.62}, "As26": {"Vzz_1e21_V_per_m2": 1.57, "asymmetry": 0.65, "Vzz_axis": "at 79° to its shortest bond (to Ga)", "isotope": "75As", "quadrupole_coupling_size_MHz": 11.8, "highest_NQR_line_MHz": 6.3}, "N": {"Vzz_1e21_V_per_m2": 0.41, "asymmetry": 0.82, "isotope": "14N", "quadrupole_coupling_size_MHz": 0.204, "highest_NQR_line_MHz": 0.195}}}, "structure": {"cell": {"a": 6.882, "b": 13.181, "c": 14.335, "alpha": 67.9, "beta": 85.42, "gamma": 85.01}, "sites": [["Ga", "1a", 0, 0, 0], ["Ga", "1a", 0.0177, 0.1609, 0.4059], ["Ga", "1a", 0.0405, 0.0774, 0.6989], ["Ga", "1a", 0.1148, 0.2237, 0.1156], ["Ga", "1a", 0.1475, 0.2975, 0.8168], ["Ga", "1a", 0.1812, 0.3713, 0.5194], ["Ga", "1a", 0.2198, 0.4449, 0.2231], ["Ga", "1a", 0.2599, 0.5225, 0.9256], ["Ga", "1a", 0.2938, 0.5942, 0.6295], ["Ga", "1a", 0.3386, 0.6636, 0.334], ["Ga", "1a", 0.3704, 0.7435, 0.0373], ["Ga", "1a", 0.4067, 0.8224, 0.7366], ["Ga", "1a", 0.4372, 0.8952, 0.4421], ["Ga", "1a", 0.482, 0.9686, 0.1477], ["Ga", "1a", 0.5194, 0.041, 0.8449], ["Ga", "1a", 0.573, 0.1292, 0.5289], ["Ga", "1a", 0.605, 0.1901, 0.2831], ["Ga", "1a", 0.6293, 0.2587, 0.9705], ["Ga", "1a", 0.6667, 0.3339, 0.6692], ["Ga", "1a", 0.7044, 0.3786, 0.3759], ["Ga", "1a", 0.7416, 0.4822, 0.0754], ["Ga", "1a", 0.7755, 0.5571, 0.7779], ["Ga", "1a", 0.8087, 0.6281, 0.4793], ["Ga", "1a", 0.8485, 0.6998, 0.1887], ["Ga", "1a", 0.8888, 0.7797, 0.8882], ["Ga", "1a", 0.9213, 0.8525, 0.5898], ["Ga", "1a", 0.9612, 0.9253, 0.2972], ["As", "1a", 0.0252, 0.804, 0.0298], ["As", "1a", 0.0615, 0.8817, 0.7291], ["As", "1a", 0.0897, 0.9627, 0.4333], ["As", "1a", 0.1371, 0.0294, 0.1391], ["As", "1a", 0.1745, 0.1032, 0.8408], ["As", "1a", 0.2103, 0.1797, 0.5378], ["As", "1a", 0.2466, 0.2488, 0.259], ["As", "1a", 0.2868, 0.3262, 0.9562], ["As", "1a", 0.3226, 0.3991, 0.6586], ["As", "1a", 0.368, 0.4664, 0.363], ["As", "1a", 0.3983, 0.5482, 0.066], ["As", "1a", 0.4342, 0.6257, 0.7666], ["As", "1a", 0.4671, 0.6983, 0.4716], ["As", "1a", 0.5096, 0.7718, 0.1768], ["As", "1a", 0.5456, 0.8452, 0.8783], ["As", "1a", 0.5833, 0.927, 0.577], ["As", "1a", 0.6216, 0.9983, 0.2883], ["As", "1a", 0.6572, 0.0671, 0.9875], ["As", "1a", 0.6947, 0.1435, 0.6832], ["As", "1a", 0.7669, 0.2855, 0.1136], ["As", "1a", 0.8032, 0.3612, 0.8104], ["As", "1a", 0.836, 0.4308, 0.5079], ["As", "1a", 0.8742, 0.5021, 0.2193], ["As", "1a", 0.9155, 0.5848, 0.917], ["As", "1a", 0.9494, 0.6567, 0.6188], ["As", "1a", 0.9932, 0.7295, 0.3248], ["N", "1a", 0.7264, 0.2146, 0.3984]], "relaxed_in": "r²SCAN", "starting_structure": "a calculated one from the Open Quantum Materials Database"}, "ground_state": {"method": "r²SCAN", "program": "dft", "energy_above_hull_meV_per_atom": 28, "magnetic_order": "none"}, "notes_on_the_results": {"notes": ["By Löwdin's projections, As3's p orbital along the axis of Vzz holds 1.20 electrons, and the two across it 1.22 each on average; As6's p orbital along the axis of Vzz holds 1.19 electrons, and the two across it 1.22 each on average; As7's p orbital along the axis of Vzz holds 1.19 electrons, and the two across it 1.22 each on average. These counts move charge from anions to cations, so they compare only between sites with like neighbours, and to about 0.03 electron. In our tests an imbalance of under 0.2 electron followed the gradient poorly.", "Where the asymmetry is near 1, Vzz's sign and axis say little.", "The remaining notes are on the crystal's structure and ground state.", "At its size, the gap in r²SCAN is typically 20 to 40% too narrow, by our tests, and can be under half the real one."]}, "run_times": {"this_property": ["r²SCAN single point with electric field gradients (54 atoms, 36 k-points): 5.7 min on 16 vCPUs (Intel Xeon).", "r²SCAN single point (54 atoms, 36 k-points): 4.9 min on 16 vCPUs (Intel Xeon).", "Together these used 2.8 vCPU-hours."]}}